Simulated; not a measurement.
{"formula": "Ag3(NO3)2(SCN)", "space_group": "P-1", "property": "effective masses", "method": {"name": "r²SCAN without spin–orbit coupling or phonons, as the bare bands' conductivity masses, averaged over each edge's carriers at 300 K", "program": "The DFT code and BoltzTraP2 26.3.1", "known_error": "In our tests against HSE06 with spin–orbit coupling, r²SCAN's mean masses were 8% off for the electrons of 12 semiconductors and 13% off for the holes of nine, which were mostly too light."}, "notes": ["A carrier's mass is the harmonic mean over directions.", "The distance to the next band is the least at one k-point, among the states within 0.1 eV of the edge.", "Coordinates of k are in the reciprocal axes of the conventional cell.", "The remaining notes are on the crystal's structure and ground state.", "r²SCAN puts Cu's and Ag's filled d levels too high, so such a compound's gap is typically 0.8 to 1.5 eV too narrow, and can close."], "structure": {"cell": {"a": 6.287, "b": 7.959, "c": 8.075, "alpha": 105.9, "beta": 93.64, "gamma": 91.57}, "sites": [["Ag", "1a", 0, 0, 0], ["Ag", "1d", 0.5, 0, 0], ["Ag", "2i", 0.0471, 0.648, 0.3143], ["Ag", "2i", 0.4502, 0.2728, 0.6342], ["C", "2i", 0.2748, 0.6073, 0.9388], ["N", "2i", 0.1711, 0.942, 0.6335], ["N", "2i", 0.265, 0.4851, 0.8179], ["N", "2i", 0.316, 0.3178, 0.2837], ["S", "2i", 0.2808, 0.7786, 0.1089], ["O", "2i", 0.0731, 0.8006, 0.6202], ["O", "2i", 0.1924, 0.0582, 0.7772], ["O", "2i", 0.2502, 0.9736, 0.5062], ["O", "2i", 0.2423, 0.3009, 0.1332], ["O", "2i", 0.2793, 0.4499, 0.4044], ["O", "2i", 0.4299, 0.2026, 0.3189]], "relaxed_in": "r²SCAN", "starting_structure": "a measured one from the Crystallography Open Database"}, "values": {"electron_mass_mₑ": 1.3, "electron_masses_by_direction_mₑ": {"at 8° from the normal to the ab plane": 0.89, "at 10° from b": 1.1, "at 9° from the normal to the bc plane": 3.9}, "electron_density_of_states_mass_mₑ": 1.5, "effective_density_of_conduction_states_at_300_K_per_cm3": 4.7e+19, "conduction_bottom_at": "zone-boundary point k = (0.5, 0, 0)", "distance_to_the_next_conduction_band_eV": 0.18, "hole_mass_mₑ": 2.1, "hole_masses_by_direction_mₑ": {"at 4° from [1−10]": 1.0, "at 10° from [10−1]": 2.9, "at 4° from [111]": 7.4}, "hole_density_of_states_mass_mₑ": 2.4, "effective_density_of_valence_states_at_300_K_per_cm3": 9.3e+19, "valence_top_at": "Γ", "distance_to_the_next_valence_band_eV": 0.1}, "ground_state": {"method": "r²SCAN", "program": "dft", "energy_above_hull_meV_per_atom": 654, "magnetic_order": "none"}, "run_times": {"this_property": ["r²SCAN single point with band energies, 5 runs (28 atoms, 24 k-points): from 17 s (bands at 76 k-points) to 37 s (bands at 320 k-points) on 16 vCPUs (AMD EPYC), summing to 2.5 min.", "BoltzTraP2, band interpolation and Boltzmann transport (28 atoms, 4 bands, 591 irreducible k-points): 6 s on 4 vCPUs (AMD EPYC).", "Together these used 40 vCPU-minutes."]}}